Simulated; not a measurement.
{"formula": "Pd3Bi2Se2", "space_group": "C2/m", "property": "Seebeck coefficient against doping and temperature", "of": {"carriers": "holes"}, "method": {"name": "Boltzmann equation at a constant relaxation time, on r²SCAN's bands with spin–orbit coupling", "program": "The DFT code and BoltzTraP2 26.3.1", "known_error": "In our tests on six undoped semimetals at 300 K, it had the wrong sign in four, and missed the measured coefficients by 9 to 177 μV/K. In later tests with the DFT code on ScAs and WSi₂, whose bands overlap by over 1 eV, it had the right signs, and missed their small coefficients by up to 7 μV/K. Our only test on a doped crystal whose bands overlap by over 0.1 eV in r²SCAN was Cu₃SbSe₄, which is really a semiconductor, and there it missed measured coefficients by up to 340 μV/K."}, "notes": ["Each mass is that of one parabolic band with as many holes and the same conductivity or Seebeck coefficient. Those are of the holes alone, and count the undoped crystal's own among them.", "The values without an axis are for grains of all orientations side by side. In so low a symmetry the axes are the conductivity's principal ones, which are found anew at each doping and temperature.", "While one sign of carrier conducts, the coefficient depends on how the relaxation time changes with energy, and not on its length. The second set of values has scattering in proportion to the density of states, which in doped crystals missed measurements by more, nearly always falling short, and sometimes had the wrong sign. Among undoped semimetals it had the measured sign in CoSi, NbP, NbAs, TaAs and ScAs, but on r²SCAN's bands not in Fe₂VAl.", "Doping only moves the Fermi level in the static crystal's bands, which is crude at 10²¹ per cm³. Phonon drag and polarons are left out, and whether the crystal can be so doped or so heated isn't calculated."], "caution": "Some of these results are doubtful; see the notes after them.", "structure": {"cell": {"a": 11.885, "b": 8.524, "c": 8.476, "beta": 133.36}, "sites": [["Pd", "4e", 0.25, 0.25, 0], ["Pd", "4g", 0, 0.2143, 0], ["Pd", "4i", 0.4702, 0, 0.6887], ["Bi", "4i", 0.2502, 0, 0.2366], ["Bi", "4i", 0.2975, 0, 0.8149], ["Se", "8j", 0.0294, 0.211, 0.3176]], "relaxed_in": "r²SCAN", "starting_structure": "a calculated one from the Materials Project"}, "values": {"net_doping_per_cm3": [1e+18, 1e+19, 1e+20, 1e+21], "seebeck_coefficient_microvolt_per_K": {"300 K": [-6, -6, -7, -11], "600 K": [-11, -11, -11, -17], "900 K": [-13, -13, -14, -19]}, "seebeck_coefficient_with_scattering_by_density_of_states_microvolt_per_K": {"300 K": [-4, -4, -4, -4], "600 K": [-5, -5, -6, -10], "900 K": [-6, -6, -6, -11]}, "seebeck_coefficient_by_axis_microvolt_per_K": {"best conducting": {"300 K": [-7, -7, -8, -14], "600 K": [-13, -13, -14, -23], "900 K": [-17, -17, -18, -27]}, "second": {"300 K": [-7, -7, -8, -13], "600 K": [-13, -13, -14, -22], "900 K": [-17, -17, -18, -25]}, "third": {"300 K": [-3, -3, -3, -2], "600 K": [-3, -3, -3, -2], "900 K": [-3, -3, -3, -1]}}, "conductivity_over_relaxation_time_1e18_per_ohm_m_s": {"300 K": [160, 160, 160, 150], "600 K": [160, 160, 160, 150], "900 K": [160, 160, 150, 150]}, "conductivity_over_relaxation_time_by_axis_1e18_per_ohm_m_s": {"best conducting": {"300 K": [220, 220, 220, 200], "600 K": [210, 210, 210, 190], "900 K": [200, 200, 200, 190]}, "second": {"300 K": [150, 150, 150, 140], "600 K": [150, 150, 150, 140], "900 K": [140, 140, 140, 130]}, "third": {"300 K": [120, 120, 120, 110], "600 K": [120, 120, 120, 110], "900 K": [120, 120, 120, 120]}}, "undoped_seebeck_coefficient_microvolt_per_K": {"300 K": -6, "600 K": -11, "900 K": -13}, "undoped_seebeck_coefficient_with_scattering_by_density_of_states_microvolt_per_K": {"300 K": -4, "600 K": -5, "900 K": -6}, "undoped_seebeck_coefficient_by_axis_microvolt_per_K": {"best conducting": {"300 K": -7, "600 K": -13, "900 K": -17}, "second": {"300 K": -7, "600 K": -13, "900 K": -17}, "third": {"300 K": -3, "600 K": -3, "900 K": -3}}, "undoped_conductivity_over_relaxation_time_1e18_per_ohm_m_s": {"300 K": 160, "600 K": 160, "900 K": 160}, "undoped_conductivity_over_relaxation_time_by_axis_1e18_per_ohm_m_s": {"best conducting": {"300 K": 220, "600 K": 210, "900 K": 200}, "second": {"300 K": 150, "600 K": 150, "900 K": 140}, "third": {"300 K": 120, "600 K": 120, "900 K": 120}}, "undoped_carriers_of_each_sign_per_cm3": {"300 K": 1.5e+21, "600 K": 1.5e+21, "900 K": 1.6e+21}, "fermi_level_below_the_valence_band_top_eV": {"300 K": [0.93, 0.93, 0.93, 1.0], "600 K": [0.93, 0.93, 0.94, 1.0], "900 K": [0.93, 0.93, 0.94, 1.0]}, "conductivity_mass_in_electron_masses": {"300 K": [0.52, 0.52, 0.53, 0.61], "600 K": [0.55, 0.55, 0.56, 0.65], "900 K": [0.6, 0.6, 0.61, 0.7]}, "seebeck_mass_in_electron_masses": {"300 K": [0.61, 0.61, 0.6, 0.42], "600 K": [0.58, 0.58, 0.57, 0.48], "900 K": [0.57, 0.57, 0.57, 0.52]}, "overlap_of_these_bands_eV": 1.32}, "ground_state": {"method": "r²SCAN", "program": "dft", "energy_above_hull_meV_per_atom": 0, "magnetic_order": "none"}, "notes_on_the_results": {"notes": ["The undoped crystal's own electrons and holes change the coefficient by 10 μV/K or more up to 10²¹ per cm³ at 300 K, up to 10²¹ at 600 K and up to 10²¹ at 900 K, and the second set's often at heavier doping and lower temperature too. Those values, of which some even have their sign reversed, hang on the overlap, and on giving electrons and holes the same relaxation time. r²SCAN can close a real gap. HSE06 gives these bands no gap.", "The bands have an overlap of 1.32 eV, against an overlap of 1.35 eV without spin–orbit coupling. A narrow gap or an overlap can change much with the method, and these results with it.", "Within 0.3 eV of their top, the valence bands have maxima at Γ (one valley).", "BoltzTraP2 interpolated the bands from 811 k-points that symmetry leaves distinct, and misses further points in and around the overlap by about 8 meV.", "If the real crystal has a gap, even HSE06 may leave it too narrow or closed, since the structure was relaxed without one, which can move the bonds that set it.", "The undoped values hang on the overlap, and the coefficient above all on the assumption that electrons and holes have the same relaxation time.", "No doping that was calculated gives the coefficient the carriers' own sign, so they have no power factor."]}, "run_times": {"this_property": ["r²SCAN+SOC single point with band energies, 7 runs (14 atoms, 180 k-points): from 56 s (bands at 39 k-points) to 2.0 min (bands at 136 k-points) on 16 vCPUs (AMD EPYC), summing to 12 min.", "BoltzTraP2, band interpolation and Boltzmann transport (14 atoms, 16 bands, 811 irreducible k-points): 26 s on 4 vCPUs (AMD EPYC).", "BoltzTraP2, band interpolation and search for valleys (14 atoms, 16 bands, 811 irreducible k-points): 20 s on 4 vCPUs (AMD EPYC).", "Together these used 3.2 vCPU-hours."]}}